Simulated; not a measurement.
{"material": "amorphous Hf₈₉Al₁₁ oxynitride with 5% N", "nominal_atomic_percent": {"Al": 3.8, "Hf": 30.72, "N": 3.27, "O": 62.21}, "how_its_cells_were_made": "The learned potential PET-MAD-S 1.6 cooled 6 melts of about 100 atoms (starting temperature 4100 to 4500 K) at 90 to 290 K/ps, with its pressure corrected to DFT's, to 45% of their starting temperature, and then to 300 K in a few ps. VASP, in r²SCAN+rVV10 without spin, then relaxed each glass's atoms and volume at 0 K. Springs kept the hot anions from pairing. So fast a quench leaves more disorder than a real glass has, and the composition may really crystallise or unmix.", "cell": "Number 1 of 6. One cell's values scatter about the glass's.", "atoms_in_the_cell": {"Al": 3, "Hf": 31, "N": 3, "O": 62}, "structure": {"method": "A learned potential's quench, last relaxed in r²SCAN+rVV10 by our DFT code.", "cubic_cell_side_angstrom": 10.657, "positions_angstrom": {"Al": [[3.53, 1.32, 6.52], [6.89, 4.21, 3.52], [10.32, 8.9, 7.57]], "Hf": [[10.25, 9.68, 10.6], [4.76, 8.23, 0.42], [1.69, 6.4, 9.92], [10.05, 5.98, 3.19], [1.56, 7.33, 5.37], [6.8, 4.18, 8.07], [0.49, 1.8, 8.62], [7.8, 7.44, 1.43], [8.45, 2.12, 10.2], [7.38, 0.18, 1.74], [1.9, 8.95, 2.79], [7.36, 7.93, 8.5], [3.81, 1.35, 3.51], [2.3, 4.1, 2.41], [4.06, 6.56, 7.6], [2.45, 9.38, 8.8], [4.65, 7.05, 3.53], [9.2, 5.01, 10.25], [2.57, 1.35, 0.52], [4.72, 9.3, 6.06], [9.5, 3.21, 5.56], [3.31, 3.4, 8.61], [4.42, 4.34, 5.13], [0.54, 0.31, 5.55], [5.6, 3.34, 0.49], [5.52, 0.38, 9.61], [6.74, 1.01, 4.5], [7.9, 8.53, 5.0], [9.73, 5.84, 7.14], [9.93, 2.42, 2.45], [8.15, 0.56, 7.34]], "N": [[9.39, 6.27, 1.15], [6.62, 1.57, 0.32], [1.08, 8.37, 9.85]], "O": [[0.15, 4.27, 6.54], [5.81, 2.98, 4.32], [5.58, 0.63, 2.81], [5.54, 8.02, 7.52], [2.65, 5.31, 8.43], [8.26, 7.43, 6.69], [0.9, 9.19, 4.66], [7.94, 1.85, 2.96], [8.06, 5.87, 8.66], [4.29, 2.95, 6.79], [3.05, 3.09, 4.21], [3.02, 8.32, 7.0], [7.38, 3.96, 10.05], [10.31, 6.39, 5.16], [2.81, 0.13, 2.28], [8.21, 4.39, 6.63], [6.83, 10.15, 6.07], [3.41, 7.93, 1.86], [5.91, 8.16, 4.82], [9.77, 3.23, 9.07], [3.73, 10.03, 10.28], [4.17, 1.94, 9.86], [1.25, 2.24, 1.77], [0.41, 4.22, 3.11], [10.43, 1.7, 4.32], [7.91, 1.9, 5.83], [0.41, 9.43, 1.71], [5.91, 5.52, 4.31], [0.0, 5.74, 9.06], [3.41, 8.46, 4.47], [4.17, 0.02, 7.67], [9.4, 9.76, 6.25], [6.41, 4.41, 1.86], [5.95, 9.81, 0.56], [3.83, 2.72, 1.67], [8.68, 4.24, 3.84], [2.17, 1.96, 7.53], [6.97, 10.01, 8.65], [8.46, 9.19, 0.92], [1.2, 7.01, 3.3], [6.55, 7.36, 10.27], [1.22, 0.36, 10.0], [8.39, 7.33, 3.42], [5.42, 5.22, 6.98], [3.6, 7.46, 9.5], [5.01, 4.31, 9.41], [9.41, 0.59, 9.11], [3.19, 6.02, 5.8], [0.95, 10.18, 7.54], [9.3, 3.48, 0.91], [9.24, 8.63, 8.93], [7.8, 10.05, 3.63], [7.08, 2.06, 8.33], [4.79, 0.65, 5.24], [3.6, 5.35, 3.31], [1.8, 2.89, 9.87], [9.34, 0.9, 1.02], [10.11, 1.6, 6.85], [5.85, 7.44, 2.03], [2.04, 5.33, 0.85], [2.44, 0.71, 5.19], [0.52, 7.45, 7.13]]}}, "density": {"method": "The volume that VASP's r²SCAN+rVV10 gave after the learned potential's quench.", "known_error": "It was 4% from the measured density (root mean square) in 45 oxide glasses and dense films.", "g_per_cm3": 9.12}, "thermal_conductivity": {"method": "Calculated by the harmonic theory of Allen and Feldman, in r²SCAN+rVV10 without spin, by our plane-wave PAW DFT code. That relaxed the cell's atoms again at its volume, to 0.003 eV/Å, and found its force constants by perturbation theory, at 500 eV and Γ. They were interpolated to 4×4×4 wavevectors, with the long-ranged forces of the Born charges. A mode's diffusivity sums its couplings to the others by the heat flux, and we gave that sum's delta function a Gaussian's standard deviation of 1.2 meV, which is four spacings of the lower half of the modes. The modes have Bose–Einstein statistics, and the structure is frozen at every temperature. Anharmonicity, the long free paths of sound waves, any electrons' heat and a film's interfaces are left out.", "known_error": "It usually reads low, and it failed its check on films. For about 55 bulk oxide glasses at room temperature, it gave a median 0.8 of the measured value, and 0.65 to 1.1 for eight in ten. About a quarter of those were measured as diffusivities, which we multiplied by our own heat capacities. For 19 oxide and nitride films the median was 0.8 too, but that range was 0.5 to 1.6, and it predicted the changes between one laboratory's films no better than assuming none. In–Zn and In–Ga–Zn oxides read 0.45 to 0.75, and no oxide of Hf or Zr could be checked. Other temperatures are nearly unchecked, and the cold values can be much lower still, as Si₃N₄'s was at 100 K.", "at_300_k_w_per_m_k": 0.863, "along_x_y_and_z_at_300_k_w_per_m_k": [0.82, 0.84, 0.93], "by_temperature_w_per_m_k": {"100 K": 0.419, "150 K": 0.581, "200 K": 0.705, "250 K": 0.797, "300 K": 0.863, "400 K": 0.947, "500 K": 0.994, "600 K": 1.02}}, "dielectric_response": {"method": "Perturbation theory in r²SCAN+rVV10 by our DFT code, on a shifted 2×2×2 mesh, with the ions' part from the harmonic modes at Γ. One soft mode can dominate that part in a cell.", "known_error": "These weren't themselves checked against measurements. In 356 oxide cells both constants were a median 2% above those of a method in VASP, whose static constant erred by about 25% against measured oxides. That one was 1.6 to 1.8 times too high for five of nine films with much La or Zr, and only 0.4 to 0.6 of the four highest measured constants, those of Nb₂O₅, SrTa₂O₆, LaLuO₃ and a bismuth borate.", "electronic_dielectric_constant": 4.4, "static_dielectric_constant": 17.7, "mean_born_charges_e": {"Al": 2.99, "Hf": 4.97, "N": -3.12, "O": -2.48}}, "notes_on_the_results": {"remarks": ["1 of the 6 melts showed Bragg peaks at first, and ended amorphous only when cooled again, faster."]}, "run_times": ["r²SCAN+rVV10 relaxation, perturbation theory with a field and Allen–Feldman sums in our DFT code (99 atoms): 848 s on 16 vCPUs (AMD EPYC)."]}